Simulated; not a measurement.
{"material": "amorphous Hf₀.₇Si₀.₃O₂ on GaN", "family": "amorphous insulators on GaN and silicon carbide", "design": {"channel": "GaN", "host": "Hf", "guest": "Si", "share": 0.3, "nitrogen": 0}, "what": "one periodic stack of amorphous Hf₀.₇Si₀.₃O₂ and GaN(0001), with two interfaces", "formula": "Ga120Hf26H18N120O83Si11", "method": "Quenched from the melt with the learned potential PET-MAD, and partly relaxed in r²SCAN with the channel's inner planes held. The barriers use this stack's line-up, HSE06 edges for the channel, and dielectric-dependent PBE0 edges for the vibrating glass. The channel is two mirrored halves, whose backs are capped with hydrogen and face each other across a gap.", "check_against_measurements": {"summary": "Barriers for holes were compared with 18 photoemission values from three groups, mostly of simple oxides on GaN. A change of insulator within one group's values was 0.63 eV off, against 1.03 eV for predicting no change, but among the metal oxides alone it was hardly better than predicting no change. Barriers for electrons failed the same check (1.6 eV off, no better than no change), and oxynitrides, the interface's own dipole and the other properties are unchecked.", "properties": {"barrier for holes": {"bar": "missed, with an error in a change of 0.63 eV, where 0.5 was allowed and predicting no change gives 1.03", "least_change_taken_as_resolved": "0.65 eV"}}, "failed": {"barrier for electrons": "an error in a change of 1.63 eV, against a bar of 0.50 and 1.60 for predicting no change"}}, "caveats": ["The hybrid's gaps of these glasses can miss those of real films by about 2 eV either way. Silica's is 9.9 eV against a measured 8.9 (Afanas'ev and Stesmans, 2000), and MgO's barriers on GaN are 2.3 eV for holes and 0.1 for electrons, against a measured 1.2 and 2.8 (Supardan and colleagues, 2019)."], "caution": "Some of these results are doubtful; see the notes after them.", "against_photoemission": "This very pair wasn't compared. In the check's HfO₂ on GaN, the barrier for holes is 0.31 eV above the median of 2 series of measurements (whose values span 1.3 eV). This design may miss by another amount.", "quench_ps": 13.8, "barriers_ev": {"electrons": 2.175, "holes": 1.573}, "r2scan_gap_at_one_k_point_ev": 2.392, "largest_force_left_ev_angstrom": 0.62, "structure_from_learned_potential": {"lattice_angstrom": [[9.567, 5.524, 0.0], [-9.567, 5.524, 0.0], [0.0, 0.0, 46.609]], "sites_fractional": [["Ga", 0.0004, 0.5022, 0.6043], ["Ga", 0.1662, 0.8349, 0.603], ["Ga", 0.9987, 0.9993, 0.6008], ["Ga", 0.1745, 0.3324, 0.6009], ["Ga", 0.3334, 0.6711, 0.6031], ["Ga", 0.3355, 0.1641, 0.5995], ["Ga", 0.5007, 0.498, 0.6024], ["Ga", 0.6663, 0.8337, 0.6027], ["Ga", 0.503, 1.0, 0.6003], ["Ga", 0.6641, 0.3308, 0.6005], ["Ga", 0.8357, 0.6705, 0.6011], ["Ga", 0.8374, 0.168, 0.6011], ["N", 0.1635, 0.6668, 0.589], ["N", 0.3341, 0.9964, 0.5878], ["N", 0.1664, 0.1637, 0.5869], ["N", 0.3354, 0.5041, 0.589], ["N", 0.5008, 0.8319, 0.5876], ["N", 0.501, 0.3341, 0.5865], ["N", 0.6665, 0.6667, 0.5893], ["N", 0.8324, 0.9994, 0.5876], ["N", 0.6706, 0.1669, 0.5877], ["N", 0.8351, 0.5017, 0.5886], ["N", 0.0019, 0.8344, 0.5879], ["N", 0.0058, 0.337, 0.5899], ["Ga", 0.166, 0.6666, 0.547], ["Ga", 0.333, 0.9989, 0.546], ["Ga", 0.1664, 0.1661, 0.5456], ["Ga", 0.334, 0.5012, 0.5467], ["Ga", 0.5001, 0.8326, 0.5463], ["Ga", 0.5004, 0.3339, 0.5456], ["Ga", 0.6664, 0.6667, 0.5467], ["Ga", 0.8328, 0.9995, 0.5461], ["Ga", 0.6671, 0.1666, 0.5459], ["Ga", 0.8342, 0.5005, 0.5466], ["Ga", 0.0008, 0.8335, 0.5461], ["Ga", 0.001, 0.3345, 0.5469], ["N", 0.0, 0.5, 0.5325], ["N", 0.1667, 0.8333, 0.5325], ["N", 0.0, 0.0, 0.5325], ["N", 0.1667, 0.3333, 0.5325], ["N", 0.3333, 0.6667, 0.5325], ["N", 0.3333, 0.1667, 0.5325], ["N", 0.5, 0.5, 0.5325], ["N", 0.6667, 0.8333, 0.5325], ["N", 0.5, 0.0, 0.5325], ["N", 0.6667, 0.3333, 0.5325], ["N", 0.8333, 0.6667, 0.5325], ["N", 0.8333, 0.1667, 0.5325], ["Ga", 0.0, 0.5, 0.4905], ["Ga", 0.1667, 0.8333, 0.4905], ["Ga", 0.0, 0.0, 0.4905], ["Ga", 0.1667, 0.3333, 0.4905], ["Ga", 0.3333, 0.6667, 0.4905], ["Ga", 0.3333, 0.1667, 0.4905], ["Ga", 0.5, 0.5, 0.4905], ["Ga", 0.6667, 0.8333, 0.4905], ["Ga", 0.5, 0.0, 0.4905], ["Ga", 0.6667, 0.3333, 0.4905], ["Ga", 0.8333, 0.6667, 0.4905], ["Ga", 0.8333, 0.1667, 0.4905], ["N", 0.1667, 0.6667, 0.4768], ["N", 0.3333, 1.0, 0.4768], ["N", 0.1667, 0.1667, 0.4768], ["N", 0.3333, 0.5, 0.4768], ["N", 0.5, 0.8333, 0.4768], ["N", 0.5, 0.3333, 0.4768], ["N", 0.6667, 0.6667, 0.4768], ["N", 0.8333, 1.0, 0.4768], ["N", 0.6667, 0.1667, 0.4768], ["N", 0.8333, 0.5, 0.4768], ["N", 0.0, 0.8333, 0.4768], ["N", 1.0, 0.3333, 0.4768], ["Ga", 0.1667, 0.6667, 0.4348], ["Ga", 0.3333, 1.0, 0.4348], ["Ga", 0.1667, 0.1667, 0.4348], ["Ga", 0.3333, 0.5, 0.4348], ["Ga", 0.5, 0.8333, 0.4348], ["Ga", 0.5, 0.3333, 0.4348], ["Ga", 0.6667, 0.6667, 0.4348], ["Ga", 0.8333, 1.0, 0.4348], ["Ga", 0.6667, 0.1667, 0.4348], ["Ga", 0.8333, 0.5, 0.4348], ["Ga", 0.0, 0.8333, 0.4348], ["Ga", 1.0, 0.3333, 0.4348], ["N", 0.0, 0.5, 0.4211], ["N", 0.1667, 0.8333, 0.4211], ["N", 0.0, 0.0, 0.4211], ["N", 0.1667, 0.3333, 0.4211], ["N", 0.3333, 0.6667, 0.4211], ["N", 0.3333, 0.1667, 0.4211], ["N", 0.5, 0.5, 0.4211], ["N", 0.6667, 0.8333, 0.4211], ["N", 0.5, 0.0, 0.4211], ["N", 0.6667, 0.3333, 0.4211], ["N", 0.8333, 0.6667, 0.4211], ["N", 0.8333, 0.1667, 0.4211], ["Ga", 0.0, 0.5, 0.3791], ["Ga", 0.1667, 0.8333, 0.3791], ["Ga", 0.0, 0.0, 0.3791], ["Ga", 0.1667, 0.3333, 0.3791], ["Ga", 0.3333, 0.6667, 0.3791], ["Ga", 0.3333, 0.1667, 0.3791], ["Ga", 0.5, 0.5, 0.3791], ["Ga", 0.6667, 0.8333, 0.3791], ["Ga", 0.5, 0.0, 0.3791], ["Ga", 0.6667, 0.3333, 0.3791], ["Ga", 0.8333, 0.6667, 0.3791], ["Ga", 0.8333, 0.1667, 0.3791], ["N", 0.1667, 0.6667, 0.3654], ["N", 0.3333, 1.0, 0.3654], ["N", 0.1667, 0.1667, 0.3654], ["N", 0.3333, 0.5, 0.3654], ["N", 0.5, 0.8333, 0.3654], ["N", 0.5, 0.3333, 0.3654], ["N", 0.6667, 0.6667, 0.3654], ["N", 0.8333, 1.0, 0.3654], ["N", 0.6667, 0.1667, 0.3654], ["N", 0.8333, 0.5, 0.3654], ["N", 0.0, 0.8333, 0.3654], ["N", 1.0, 0.3333, 0.3654], ["H", 0.3333, 1.0, 0.3435], ["H", 0.1667, 0.1667, 0.3435], ["H", 0.3333, 0.5, 0.3435], ["H", 0.5, 0.8333, 0.3435], ["H", 0.6667, 0.6667, 0.3435], ["H", 0.6667, 0.1667, 0.3435], ["H", 0.8333, 0.5, 0.3435], ["H", 0.0, 0.8333, 0.3435], ["H", 1.0, 0.3333, 0.3435], ["Ga", 0.0018, 0.5032, 0.9984], ["Ga", 0.1671, 0.8349, 0.9997], ["Ga", 0.9969, 0.9999, 0.0008], ["Ga", 0.1632, 0.3349, 0.9996], ["Ga", 0.3363, 0.667, 0.0009], ["Ga", 0.3273, 0.1676, 0.0036], ["Ga", 0.4978, 0.5009, 0.9991], ["Ga", 0.6612, 0.8384, 0.0001], ["Ga", 0.4969, 0.998, 0.9995], ["Ga", 0.6625, 0.3304, 0.9971], ["Ga", 0.8277, 0.6725, 0.9987], ["Ga", 0.8304, 0.1643, 0.0063], ["N", 0.1677, 0.6682, 0.0133], ["N", 0.3313, 0.002, 0.0143], ["N", 0.1604, 0.1672, 0.0145], ["N", 0.3295, 0.4942, 0.0141], ["N", 0.4983, 0.8373, 0.0151], ["N", 0.4993, 0.3325, 0.0135], ["N", 0.6617, 0.6705, 0.0135], ["N", 0.8347, 0.001, 0.0155], ["N", 0.6647, 0.1669, 0.0136], ["N", 0.8302, 0.5022, 0.0104], ["N", 0.9969, 0.8332, 0.013], ["N", 0.9972, 0.3341, 0.0137], ["Ga", 0.1673, 0.6672, 0.0553], ["Ga", 0.3332, 0.9996, 0.0559], ["Ga", 0.1655, 0.1669, 0.0562], ["Ga", 0.3335, 0.4991, 0.0557], ["Ga", 0.5001, 0.8341, 0.0561], ["Ga", 0.5008, 0.3339, 0.0555], ["Ga", 0.6659, 0.6671, 0.0553], ["Ga", 0.8335, 0.9988, 0.057], ["Ga", 0.6646, 0.1666, 0.056], ["Ga", 0.8327, 0.5002, 0.0543], ["Ga", 0.9996, 0.8329, 0.0554], ["Ga", 0.0012, 0.3348, 0.0562], ["N", 0.0, 0.5, 0.0695], ["N", 0.1667, 0.8333, 0.0695], ["N", 0.0, 0.0, 0.0695], ["N", 0.1667, 0.3333, 0.0695], ["N", 0.3333, 0.6667, 0.0695], ["N", 0.3333, 0.1667, 0.0695], ["N", 0.5, 0.5, 0.0695], ["N", 0.6667, 0.8333, 0.0695], ["N", 0.5, 0.0, 0.0695], ["N", 0.6667, 0.3333, 0.0695], ["N", 0.8333, 0.6667, 0.0695], ["N", 0.8333, 0.1667, 0.0695], ["Ga", 0.0, 0.5, 0.1114], ["Ga", 0.1667, 0.8333, 0.1114], ["Ga", 0.0, 0.0, 0.1114], ["Ga", 0.1667, 0.3333, 0.1114], ["Ga", 0.3333, 0.6667, 0.1114], ["Ga", 0.3333, 0.1667, 0.1114], ["Ga", 0.5, 0.5, 0.1114], ["Ga", 0.6667, 0.8333, 0.1114], ["Ga", 0.5, 0.0, 0.1114], ["Ga", 0.6667, 0.3333, 0.1114], ["Ga", 0.8333, 0.6667, 0.1114], ["Ga", 0.8333, 0.1667, 0.1114], ["N", 0.1667, 0.6667, 0.1252], ["N", 0.3333, 1.0, 0.1252], ["N", 0.1667, 0.1667, 0.1252], ["N", 0.3333, 0.5, 0.1252], ["N", 0.5, 0.8333, 0.1252], ["N", 0.5, 0.3333, 0.1252], ["N", 0.6667, 0.6667, 0.1252], ["N", 0.8333, 1.0, 0.1252], ["N", 0.6667, 0.1667, 0.1252], ["N", 0.8333, 0.5, 0.1252], ["N", 0.0, 0.8333, 0.1252], ["N", 1.0, 0.3333, 0.1252], ["Ga", 0.1667, 0.6667, 0.1672], ["Ga", 0.3333, 1.0, 0.1672], ["Ga", 0.1667, 0.1667, 0.1672], ["Ga", 0.3333, 0.5, 0.1672], ["Ga", 0.5, 0.8333, 0.1672], ["Ga", 0.5, 0.3333, 0.1672], ["Ga", 0.6667, 0.6667, 0.1672], ["Ga", 0.8333, 1.0, 0.1672], ["Ga", 0.6667, 0.1667, 0.1672], ["Ga", 0.8333, 0.5, 0.1672], ["Ga", 0.0, 0.8333, 0.1672], ["Ga", 1.0, 0.3333, 0.1672], ["N", 0.0, 0.5, 0.1809], ["N", 0.1667, 0.8333, 0.1809], ["N", 0.0, 0.0, 0.1809], ["N", 0.1667, 0.3333, 0.1809], ["N", 0.3333, 0.6667, 0.1809], ["N", 0.3333, 0.1667, 0.1809], ["N", 0.5, 0.5, 0.1809], ["N", 0.6667, 0.8333, 0.1809], ["N", 0.5, 0.0, 0.1809], ["N", 0.6667, 0.3333, 0.1809], ["N", 0.8333, 0.6667, 0.1809], ["N", 0.8333, 0.1667, 0.1809], ["Ga", 0.0, 0.5, 0.2229], ["Ga", 0.1667, 0.8333, 0.2229], ["Ga", 0.0, 0.0, 0.2229], ["Ga", 0.1667, 0.3333, 0.2229], ["Ga", 0.3333, 0.6667, 0.2229], ["Ga", 0.3333, 0.1667, 0.2229], ["Ga", 0.5, 0.5, 0.2229], ["Ga", 0.6667, 0.8333, 0.2229], ["Ga", 0.5, 0.0, 0.2229], ["Ga", 0.6667, 0.3333, 0.2229], ["Ga", 0.8333, 0.6667, 0.2229], ["Ga", 0.8333, 0.1667, 0.2229], ["N", 0.1667, 0.6667, 0.2366], ["N", 0.3333, 1.0, 0.2366], ["N", 0.1667, 0.1667, 0.2366], ["N", 0.3333, 0.5, 0.2366], ["N", 0.5, 0.8333, 0.2366], ["N", 0.5, 0.3333, 0.2366], ["N", 0.6667, 0.6667, 0.2366], ["N", 0.8333, 1.0, 0.2366], ["N", 0.6667, 0.1667, 0.2366], ["N", 0.8333, 0.5, 0.2366], ["N", 0.0, 0.8333, 0.2366], ["N", 1.0, 0.3333, 0.2366], ["H", 0.3333, 1.0, 0.2585], ["H", 0.1667, 0.1667, 0.2585], ["H", 0.3333, 0.5, 0.2585], ["H", 0.5, 0.8333, 0.2585], ["H", 0.6667, 0.6667, 0.2585], ["H", 0.6667, 0.1667, 0.2585], ["H", 0.8333, 0.5, 0.2585], ["H", 0.0, 0.8333, 0.2585], ["H", 1.0, 0.3333, 0.2585], ["O", 0.2915, 0.1645, 0.9621], ["Hf", 0.8968, 0.6524, 0.8877], ["O", 0.084, 0.5219, 0.7305], ["O", 0.3651, 0.4603, 0.8201], ["O", 0.4776, 0.4639, 0.6413], ["O", 0.5254, 0.71, 0.8355], ["O", 0.6138, 0.2509, 0.7241], ["O", 0.803, 0.7071, 0.9593], ["O", 0.7502, 0.6882, 0.7804], ["O", 0.6434, 0.2837, 0.9584], ["O", 0.6729, 0.4808, 0.6942], ["O", 0.3103, 0.972, 0.9146], ["Si", 0.2639, 0.1262, 0.6998], ["Hf", 0.3597, 0.5602, 0.8614], ["O", 0.7193, 0.5247, 0.9175], ["O", 0.6893, 0.2105, 0.8869], ["O", 0.4781, 0.9981, 0.961], ["O", 0.0484, 0.7881, 0.911], ["Hf", 0.7446, 0.338, 0.9196], ["Hf", 0.7925, 0.4946, 0.6614], ["O", 0.3095, 0.8331, 0.8146], ["Hf", 0.3987, 0.8294, 0.7791], ["O", 0.3089, 0.3488, 0.8747], ["Si", 0.4197, 0.3468, 0.814], ["O", 0.7097, 0.9169, 0.9646], ["O", 0.7839, 0.9925, 0.8509], ["Hf", 0.6713, 0.803, 0.8713], ["Hf", 0.9519, 0.9876, 0.8294], ["Hf", 0.6773, 0.0037, 0.6624], ["O", 0.5264, 0.9574, 0.6933], ["Si", 0.1542, 0.2255, 0.8831], ["O", 0.8471, 0.0562, 0.6917], ["Hf", 0.7868, 0.5981, 0.8241], ["O", 0.5501, 0.5713, 0.875], ["O", 0.1678, 0.8568, 0.6436], ["O", 0.0828, 0.1012, 0.8598], ["O", 0.0457, 0.4209, 0.7991], ["O", 0.0345, 0.4936, 0.961], ["O", 0.9376, 0.1249, 0.8016], ["Si", 0.7281, 0.4108, 0.7173], ["O", 0.7829, 0.5036, 0.746], ["O", 0.8508, 0.6828, 0.6418], ["O", 0.007, 0.0259, 0.9589], ["O", 0.0853, 0.3499, 0.6849], ["Hf", 0.0203, 0.1699, 0.6654], ["O", 0.0485, 0.287, 0.888], ["O", 0.985, 0.9907, 0.6402], ["O", 0.6627, 0.8499, 0.6419], ["O", 0.8727, 0.2651, 0.8397], ["O", 0.2454, 0.7115, 0.6954], ["Hf", 0.5248, 0.3814, 0.8758], ["Hf", 0.0694, 0.5158, 0.6846], ["O", 0.1521, 0.3059, 0.9594], ["Hf", 0.7484, 0.0196, 0.7683], ["O", 0.9836, 0.5054, 0.6448], ["O", 0.3444, 0.2843, 0.6865], ["Hf", 0.1484, 0.127, 0.7672], ["Hf", 0.0688, 0.4476, 0.9231], ["O", 0.1656, 0.8567, 0.9616], ["O", 0.6736, 0.3358, 0.6392], ["O", 0.8006, 0.7761, 0.8362], ["Si", 0.3552, 0.3142, 0.6519], ["Si", 0.8407, 0.9459, 0.7174], ["O", 0.1554, 0.3044, 0.7574], ["Hf", 0.4057, 0.7, 0.9253], ["O", 0.9376, 0.5006, 0.9034], ["Hf", 0.8124, 0.8913, 0.9342], ["O", 0.2773, 0.52, 0.9076], ["Hf", 0.5448, 0.647, 0.7977], ["Hf", 0.4803, 0.0504, 0.7241], ["O", 0.4781, 0.7618, 0.8849], ["Hf", 0.9901, 0.8413, 0.6686], ["Si", 0.6599, 0.5925, 0.9413], ["O", 0.3518, 0.1791, 0.6381], ["O", 0.2013, 0.3, 0.6405], ["O", 0.0121, 0.6956, 0.6921], ["O", 0.6097, 0.8557, 0.7904], ["O", 0.7578, 0.979, 0.9041], ["O", 0.8786, 0.2666, 0.9258], ["O", 0.6127, 0.6999, 0.9277], ["O", 0.5152, 0.2682, 0.9099], ["O", 0.8621, 0.8337, 0.6997], ["O", 0.4011, 0.661, 0.9661], ["Hf", 0.1235, 0.6572, 0.8192], ["O", 0.3131, 0.8881, 0.745], ["O", 0.1057, 0.0574, 0.6871], ["Si", 0.153, 0.1675, 0.9482], ["O", 0.0655, 0.9804, 0.7982], ["O", 0.8528, 0.1598, 0.6416], ["O", 0.3275, 0.2401, 0.7896], ["O", 0.3292, 0.0252, 0.6918], ["O", 0.9166, 0.599, 0.7941], ["O", 0.6927, 0.8978, 0.7325], ["Si", 0.8566, 0.6447, 0.7652], ["Si", 0.911, 0.2628, 0.8068], ["O", 0.8262, 0.7899, 0.8942], ["O", 0.5415, 0.4798, 0.9618], ["O", 0.8548, 0.4124, 0.6966], ["O", 0.1633, 0.1582, 0.9141], ["O", 0.9857, 0.6776, 0.847], ["O", 0.1763, 0.6737, 0.7745], ["O", 0.7285, 0.4873, 0.8605], ["O", 0.319, 0.7039, 0.6409], ["O", 0.4477, 0.2724, 0.8408], ["O", 0.5135, 0.9993, 0.6401], ["Hf", 0.334, 0.8584, 0.664], ["O", 0.584, 0.4757, 0.8062], ["Si", 0.1871, 0.8282, 0.9286], ["Hf", 0.4294, 0.1221, 0.9403], ["Hf", 0.171, 0.4813, 0.7645], ["O", 0.2251, 0.7046, 0.9251], ["O", 0.7978, 0.2162, 0.7811], ["O", 0.5592, 0.0126, 0.7599], ["O", 0.204, 0.5827, 0.846], ["Hf", 0.8324, 0.1626, 0.8784], ["O", 0.99, 0.7661, 0.7492], ["Hf", 0.1304, 0.727, 0.7317], ["O", 0.3829, 0.6288, 0.7728], ["O", 0.2634, 0.1188, 0.7344], ["O", 0.9408, 0.0327, 0.745]]}, "structure_after_r2scan": {"lattice_angstrom": [[9.567, 5.524, 0.0], [-9.567, 5.524, 0.0], [0.0, 0.0, 46.609]], "sites_fractional": [["Ga", 0.999, 0.5015, 0.6042], ["Ga", 0.1661, 0.8343, 0.6027], ["Ga", 0.9983, 0.9987, 0.6007], ["Ga", 0.1736, 0.3312, 0.6013], ["Ga", 0.3322, 0.6701, 0.603], ["Ga", 0.3353, 0.1638, 0.5998], ["Ga", 0.4992, 0.4965, 0.6028], ["Ga", 0.6653, 0.8327, 0.6027], ["Ga", 0.5028, 0.9996, 0.6007], ["Ga", 0.6642, 0.3315, 0.6005], ["Ga", 0.8349, 0.6695, 0.601], ["Ga", 0.8358, 0.1664, 0.6017], ["N", 0.1627, 0.6661, 0.5889], ["N", 0.3343, 0.9964, 0.5879], ["N", 0.1663, 0.1634, 0.5869], ["N", 0.3344, 0.5031, 0.5891], ["N", 0.5001, 0.8316, 0.5877], ["N", 0.5003, 0.3336, 0.5866], ["N", 0.6652, 0.6655, 0.5894], ["N", 0.8315, 0.9988, 0.5877], ["N", 0.6702, 0.1669, 0.588], ["N", 0.8348, 0.5016, 0.5883], ["N", 0.0013, 0.8338, 0.5878], ["N", 0.0048, 0.3355, 0.5902], ["Ga", 0.1659, 0.6665, 0.547], ["Ga", 0.3332, 0.9991, 0.5461], ["Ga", 0.1665, 0.1661, 0.5457], ["Ga", 0.3339, 0.5011, 0.5468], ["Ga", 0.5, 0.8327, 0.5464], ["Ga", 0.5003, 0.3339, 0.5457], ["Ga", 0.666, 0.6664, 0.5468], ["Ga", 0.8327, 0.9995, 0.5462], ["Ga", 0.6672, 0.1666, 0.5461], ["Ga", 0.8342, 0.5005, 0.5465], ["Ga", 0.0007, 0.8335, 0.5461], ["Ga", 0.0009, 0.3343, 0.5471], ["N", 0.0, 0.5, 0.5325], ["N", 0.1667, 0.8333, 0.5325], ["N", 0.0, 0.0, 0.5325], ["N", 0.1667, 0.3333, 0.5325], ["N", 0.3333, 0.6667, 0.5325], ["N", 0.3333, 0.1667, 0.5325], ["N", 0.5, 0.5, 0.5325], ["N", 0.6667, 0.8333, 0.5325], ["N", 0.5, 0.0, 0.5325], ["N", 0.6667, 0.3333, 0.5325], ["N", 0.8333, 0.6667, 0.5325], ["N", 0.8333, 0.1667, 0.5325], ["Ga", 0.0, 0.5, 0.4905], ["Ga", 0.1667, 0.8333, 0.4905], ["Ga", 0.0, 0.0, 0.4905], ["Ga", 0.1667, 0.3333, 0.4905], ["Ga", 0.3333, 0.6667, 0.4905], ["Ga", 0.3333, 0.1667, 0.4905], ["Ga", 0.5, 0.5, 0.4905], ["Ga", 0.6667, 0.8333, 0.4905], ["Ga", 0.5, 0.0, 0.4905], ["Ga", 0.6667, 0.3333, 0.4905], ["Ga", 0.8333, 0.6667, 0.4905], ["Ga", 0.8333, 0.1667, 0.4905], ["N", 0.1667, 0.6667, 0.4768], ["N", 0.3333, 1.0, 0.4768], ["N", 0.1667, 0.1667, 0.4768], ["N", 0.3333, 0.5, 0.4768], ["N", 0.5, 0.8333, 0.4768], ["N", 0.5, 0.3333, 0.4768], ["N", 0.6667, 0.6667, 0.4768], ["N", 0.8333, 1.0, 0.4768], ["N", 0.6667, 0.1667, 0.4768], ["N", 0.8333, 0.5, 0.4768], ["N", 0.0, 0.8333, 0.4768], ["N", 1.0, 0.3333, 0.4768], ["Ga", 0.1667, 0.6667, 0.4348], ["Ga", 0.3333, 1.0, 0.4348], ["Ga", 0.1667, 0.1667, 0.4348], ["Ga", 0.3333, 0.5, 0.4348], ["Ga", 0.5, 0.8333, 0.4348], ["Ga", 0.5, 0.3333, 0.4348], ["Ga", 0.6667, 0.6667, 0.4348], ["Ga", 0.8333, 1.0, 0.4348], ["Ga", 0.6667, 0.1667, 0.4348], ["Ga", 0.8333, 0.5, 0.4348], ["Ga", 0.0, 0.8333, 0.4348], ["Ga", 1.0, 0.3333, 0.4348], ["N", 0.0, 0.5, 0.4211], ["N", 0.1667, 0.8333, 0.4211], ["N", 0.0, 0.0, 0.4211], ["N", 0.1667, 0.3333, 0.4211], ["N", 0.3333, 0.6667, 0.4211], ["N", 0.3333, 0.1667, 0.4211], ["N", 0.5, 0.5, 0.4211], ["N", 0.6667, 0.8333, 0.4211], ["N", 0.5, 0.0, 0.4211], ["N", 0.6667, 0.3333, 0.4211], ["N", 0.8333, 0.6667, 0.4211], ["N", 0.8333, 0.1667, 0.4211], ["Ga", 0.0, 0.5, 0.3791], ["Ga", 0.1667, 0.8333, 0.3791], ["Ga", 0.0, 0.0, 0.3791], ["Ga", 0.1667, 0.3333, 0.3791], ["Ga", 0.3333, 0.6667, 0.3791], ["Ga", 0.3333, 0.1667, 0.3791], ["Ga", 0.5, 0.5, 0.3791], ["Ga", 0.6667, 0.8333, 0.3791], ["Ga", 0.5, 0.0, 0.3791], ["Ga", 0.6667, 0.3333, 0.3791], ["Ga", 0.8333, 0.6667, 0.3791], ["Ga", 0.8333, 0.1667, 0.3791], ["N", 0.1667, 0.6667, 0.3654], ["N", 0.3333, 1.0, 0.3654], ["N", 0.1667, 0.1667, 0.3654], ["N", 0.3333, 0.5, 0.3654], ["N", 0.5, 0.8333, 0.3654], ["N", 0.5, 0.3333, 0.3654], ["N", 0.6667, 0.6667, 0.3654], ["N", 0.8333, 1.0, 0.3654], ["N", 0.6667, 0.1667, 0.3654], ["N", 0.8333, 0.5, 0.3654], ["N", 0.0, 0.8333, 0.3654], ["N", 1.0, 0.3333, 0.3654], ["H", 0.3333, 1.0, 0.3435], ["H", 0.1667, 0.1667, 0.3435], ["H", 0.3333, 0.5, 0.3435], ["H", 0.5, 0.8333, 0.3435], ["H", 0.6667, 0.6667, 0.3435], ["H", 0.6667, 0.1667, 0.3435], ["H", 0.8333, 0.5, 0.3435], ["H", 0.0, 0.8333, 0.3435], ["H", 1.0, 0.3333, 0.3435], ["Ga", 0.0134, 0.5071, 0.9987], ["Ga", 0.1715, 0.8356, 0.9998], ["Ga", 0.9974, 0.9985, 0.0021], ["Ga", 0.1646, 0.332, 0.0013], ["Ga", 0.3418, 0.6635, 0.9996], ["Ga", 0.334, 0.1705, 0.0057], ["Ga", 0.4996, 0.5113, 0.9964], ["Ga", 0.6658, 0.8378, 0.9988], ["Ga", 0.5016, 0.001, 0.0007], ["Ga", 0.662, 0.3313, 0.9986], ["Ga", 0.833, 0.6697, 0.9999], ["Ga", 0.8355, 0.1748, 0.9972], ["N", 0.177, 0.6726, 0.0138], ["N", 0.3346, 0.0023, 0.0149], ["N", 0.1624, 0.1648, 0.0151], ["N", 0.3291, 0.4913, 0.0149], ["N", 0.5021, 0.8362, 0.0142], ["N", 0.5019, 0.3388, 0.0142], ["N", 0.6677, 0.6717, 0.0133], ["N", 0.836, 0.0089, 0.013], ["N", 0.6711, 0.1689, 0.0133], ["N", 0.8375, 0.5013, 0.0106], ["N", 0.0008, 0.8333, 0.0136], ["N", 0.9994, 0.3342, 0.0131], ["Ga", 0.1689, 0.6676, 0.0554], ["Ga", 0.3335, 0.9991, 0.0563], ["Ga", 0.1656, 0.1669, 0.0568], ["Ga", 0.3336, 0.4989, 0.0559], ["Ga", 0.5003, 0.8335, 0.0555], ["Ga", 0.5018, 0.3359, 0.0556], ["Ga", 0.6657, 0.6669, 0.055], ["Ga", 0.8328, 0.0015, 0.0553], ["Ga", 0.6677, 0.1669, 0.0553], ["Ga", 0.834, 0.4999, 0.0544], ["Ga", 0.0002, 0.8329, 0.0557], ["Ga", 0.9993, 0.3329, 0.0554], ["N", 0.0, 0.5, 0.0695], ["N", 0.1667, 0.8333, 0.0695], ["N", 0.0, 0.0, 0.0695], ["N", 0.1667, 0.3333, 0.0695], ["N", 0.3333, 0.6667, 0.0695], ["N", 0.3333, 0.1667, 0.0695], ["N", 0.5, 0.5, 0.0695], ["N", 0.6667, 0.8333, 0.0695], ["N", 0.5, 0.0, 0.0695], ["N", 0.6667, 0.3333, 0.0695], ["N", 0.8333, 0.6667, 0.0695], ["N", 0.8333, 0.1667, 0.0695], ["Ga", 0.0, 0.5, 0.1114], ["Ga", 0.1667, 0.8333, 0.1114], ["Ga", 0.0, 0.0, 0.1114], ["Ga", 0.1667, 0.3333, 0.1114], ["Ga", 0.3333, 0.6667, 0.1114], ["Ga", 0.3333, 0.1667, 0.1114], ["Ga", 0.5, 0.5, 0.1114], ["Ga", 0.6667, 0.8333, 0.1114], ["Ga", 0.5, 0.0, 0.1114], ["Ga", 0.6667, 0.3333, 0.1114], ["Ga", 0.8333, 0.6667, 0.1114], ["Ga", 0.8333, 0.1667, 0.1114], ["N", 0.1667, 0.6667, 0.1252], ["N", 0.3333, 1.0, 0.1252], ["N", 0.1667, 0.1667, 0.1252], ["N", 0.3333, 0.5, 0.1252], ["N", 0.5, 0.8333, 0.1252], ["N", 0.5, 0.3333, 0.1252], ["N", 0.6667, 0.6667, 0.1252], ["N", 0.8333, 1.0, 0.1252], ["N", 0.6667, 0.1667, 0.1252], ["N", 0.8333, 0.5, 0.1252], ["N", 0.0, 0.8333, 0.1252], ["N", 1.0, 0.3333, 0.1252], ["Ga", 0.1667, 0.6667, 0.1672], ["Ga", 0.3333, 1.0, 0.1672], ["Ga", 0.1667, 0.1667, 0.1672], ["Ga", 0.3333, 0.5, 0.1672], ["Ga", 0.5, 0.8333, 0.1672], ["Ga", 0.5, 0.3333, 0.1672], ["Ga", 0.6667, 0.6667, 0.1672], ["Ga", 0.8333, 1.0, 0.1672], ["Ga", 0.6667, 0.1667, 0.1672], ["Ga", 0.8333, 0.5, 0.1672], ["Ga", 0.0, 0.8333, 0.1672], ["Ga", 1.0, 0.3333, 0.1672], ["N", 0.0, 0.5, 0.1809], ["N", 0.1667, 0.8333, 0.1809], ["N", 0.0, 0.0, 0.1809], ["N", 0.1667, 0.3333, 0.1809], ["N", 0.3333, 0.6667, 0.1809], ["N", 0.3333, 0.1667, 0.1809], ["N", 0.5, 0.5, 0.1809], ["N", 0.6667, 0.8333, 0.1809], ["N", 0.5, 0.0, 0.1809], ["N", 0.6667, 0.3333, 0.1809], ["N", 0.8333, 0.6667, 0.1809], ["N", 0.8333, 0.1667, 0.1809], ["Ga", 0.0, 0.5, 0.2229], ["Ga", 0.1667, 0.8333, 0.2229], ["Ga", 0.0, 0.0, 0.2229], ["Ga", 0.1667, 0.3333, 0.2229], ["Ga", 0.3333, 0.6667, 0.2229], ["Ga", 0.3333, 0.1667, 0.2229], ["Ga", 0.5, 0.5, 0.2229], ["Ga", 0.6667, 0.8333, 0.2229], ["Ga", 0.5, 0.0, 0.2229], ["Ga", 0.6667, 0.3333, 0.2229], ["Ga", 0.8333, 0.6667, 0.2229], ["Ga", 0.8333, 0.1667, 0.2229], ["N", 0.1667, 0.6667, 0.2366], ["N", 0.3333, 1.0, 0.2366], ["N", 0.1667, 0.1667, 0.2366], ["N", 0.3333, 0.5, 0.2366], ["N", 0.5, 0.8333, 0.2366], ["N", 0.5, 0.3333, 0.2366], ["N", 0.6667, 0.6667, 0.2366], ["N", 0.8333, 1.0, 0.2366], ["N", 0.6667, 0.1667, 0.2366], ["N", 0.8333, 0.5, 0.2366], ["N", 0.0, 0.8333, 0.2366], ["N", 1.0, 0.3333, 0.2366], ["H", 0.3333, 1.0, 0.2585], ["H", 0.1667, 0.1667, 0.2585], ["H", 0.3333, 0.5, 0.2585], ["H", 0.5, 0.8333, 0.2585], ["H", 0.6667, 0.6667, 0.2585], ["H", 0.6667, 0.1667, 0.2585], ["H", 0.8333, 0.5, 0.2585], ["H", 0.0, 0.8333, 0.2585], ["H", 1.0, 0.3333, 0.2585], ["O", 0.3014, 0.162, 0.9651], ["Hf", 0.919, 0.609, 0.8903], ["O", 0.08, 0.5151, 0.7294], ["O", 0.3719, 0.4408, 0.8214], ["O", 0.4732, 0.4612, 0.6417], ["O", 0.5492, 0.6882, 0.8363], ["O", 0.6108, 0.2392, 0.7232], ["O", 0.8221, 0.6896, 0.9595], ["O", 0.7414, 0.6714, 0.7809], ["O", 0.6372, 0.2769, 0.9607], ["O", 0.6672, 0.4736, 0.6949], ["O", 0.3066, 0.9722, 0.9155], ["Si", 0.258, 0.1223, 0.7008], ["Hf", 0.3764, 0.5436, 0.8621], ["O", 0.7439, 0.4955, 0.9201], ["O", 0.72, 0.1606, 0.8955], ["O", 0.4846, 0.0021, 0.9621], ["O", 0.0888, 0.7228, 0.9106], ["Hf", 0.7531, 0.2997, 0.9253], ["Hf", 0.7906, 0.4969, 0.662], ["O", 0.3114, 0.8042, 0.8158], ["Hf", 0.3907, 0.8094, 0.7789], ["O", 0.3138, 0.3345, 0.877], ["Si", 0.4229, 0.3253, 0.8146], ["O", 0.7155, 0.8886, 0.9614], ["O", 0.7978, 0.9618, 0.8477], ["Hf", 0.6961, 0.7692, 0.8724], ["Hf", 0.9774, 0.9671, 0.8308], ["Hf", 0.6739, 0.9976, 0.6633], ["O", 0.5193, 0.9505, 0.6938], ["Si", 0.1651, 0.2054, 0.8867], ["O", 0.845, 0.0506, 0.6926], ["Hf", 0.789, 0.5672, 0.8266], ["O", 0.57, 0.5433, 0.8744], ["O", 0.1682, 0.8563, 0.6432], ["O", 0.0927, 0.0787, 0.864], ["O", 0.0588, 0.4138, 0.7995], ["O", 0.0942, 0.5214, 0.9636], ["O", 0.0232, 0.1478, 0.8077], ["Si", 0.7229, 0.4011, 0.7172], ["O", 0.7714, 0.4846, 0.7471], ["O", 0.8496, 0.683, 0.6416], ["O", 0.0169, 0.0154, 0.9597], ["O", 0.082, 0.3476, 0.6839], ["Hf", 0.0161, 0.1654, 0.6658], ["O", 0.0435, 0.244, 0.8958], ["O", 0.9843, 0.9897, 0.6399], ["O", 0.6609, 0.8473, 0.642], ["O", 0.9025, 0.2504, 0.8412], ["O", 0.2412, 0.7089, 0.6952], ["Hf", 0.5366, 0.3519, 0.8754], ["Hf", 0.0669, 0.5138, 0.6839], ["O", 0.1561, 0.2939, 0.9601], ["Hf", 0.7257, 0.9875, 0.7666], ["O", 0.9796, 0.5044, 0.6444], ["O", 0.34, 0.28, 0.6871], ["Hf", 0.1411, 0.1147, 0.7698], ["Hf", 0.0754, 0.4042, 0.9314], ["O", 0.1619, 0.8439, 0.9613], ["O", 0.6721, 0.3417, 0.639], ["O", 0.8274, 0.753, 0.8388], ["Si", 0.3517, 0.3108, 0.6524], ["Si", 0.8361, 0.9344, 0.7174], ["O", 0.1454, 0.2888, 0.7563], ["Hf", 0.4338, 0.6752, 0.9279], ["O", 0.9426, 0.4408, 0.9077], ["Hf", 0.8348, 0.8665, 0.9347], ["O", 0.2749, 0.5046, 0.9123], ["Hf", 0.5432, 0.6227, 0.7975], ["Hf", 0.4708, 0.0411, 0.7244], ["O", 0.4983, 0.729, 0.8863], ["Hf", 0.9915, 0.8403, 0.6681], ["Si", 0.6823, 0.5698, 0.9414], ["O", 0.3501, 0.177, 0.6384], ["O", 0.1978, 0.2958, 0.6407], ["O", 0.0084, 0.6905, 0.6912], ["O", 0.5934, 0.8287, 0.7897], ["O", 0.7892, 0.9464, 0.9018], ["O", 0.879, 0.2526, 0.9504], ["O", 0.6381, 0.6748, 0.9253], ["O", 0.5404, 0.2423, 0.9086], ["O", 0.8616, 0.8272, 0.699], ["O", 0.4414, 0.6371, 0.97], ["Hf", 0.1284, 0.6246, 0.8201], ["O", 0.3075, 0.8785, 0.7458], ["O", 0.1013, 0.0544, 0.6874], ["Si", 0.1634, 0.1559, 0.9504], ["O", 0.0664, 0.9471, 0.7971], ["O", 0.8467, 0.1542, 0.6422], ["O", 0.3274, 0.2233, 0.7899], ["O", 0.3216, 0.0196, 0.6925], ["O", 0.9106, 0.5797, 0.7944], ["O", 0.6807, 0.8765, 0.73], ["Si", 0.8477, 0.6261, 0.7663], ["Si", 0.9501, 0.2471, 0.8088], ["O", 0.8585, 0.7543, 0.8959], ["O", 0.5588, 0.468, 0.9621], ["O", 0.8514, 0.4089, 0.6963], ["O", 0.1918, 0.1482, 0.917], ["O", 0.9905, 0.6326, 0.8482], ["O", 0.1735, 0.6595, 0.7741], ["O", 0.7382, 0.4451, 0.8619], ["O", 0.3166, 0.702, 0.6408], ["O", 0.4429, 0.2434, 0.8412], ["O", 0.5138, 0.9974, 0.6404], ["Hf", 0.3321, 0.8554, 0.6641], ["O", 0.5884, 0.4509, 0.8075], ["Si", 0.2186, 0.8213, 0.9309], ["Hf", 0.4333, 0.119, 0.9413], ["Hf", 0.1702, 0.4692, 0.762], ["O", 0.3213, 0.7584, 0.9346], ["O", 0.8269, 0.1756, 0.7854], ["O", 0.5554, 0.0027, 0.7599], ["O", 0.2196, 0.561, 0.8471], ["Hf", 0.8504, 0.1257, 0.8755], ["O", 0.9778, 0.746, 0.7491], ["Hf", 0.1254, 0.7189, 0.7322], ["O", 0.3758, 0.6066, 0.773], ["O", 0.2543, 0.1126, 0.7352], ["O", 0.9262, 0.0116, 0.7467]]}, "definitions": "The barrier for holes is the channel's valence edge less the insulator's, and that for electrons is the insulator's conduction edge less the channel's. By our own rule, the glass's valence edge passes over one filled level for every 20 anions, which in oxides usually puts it 0.2 to 0.7 eV under the highest, and with nitrogen can put it further. Its conduction edge passes over up to as many empty levels that are spread over fewer than ten atoms.", "notes_on_the_results": {"known_limit": "Against 12 measured cases on GaN and SiC, ten of this method's conduction edges were within about 0.8 eV, as often high as low. MgO's was about 3 eV too low, and that of an oxide of Al and Ti 1.5 eV too high. So a change in the barrier for electrons between insulators was no better than predicting none. "}, "run_times": ["r²SCAN and HSE06 on the channel's crystal (4 atoms): 11 s on 16 vCPUs (Intel Xeon).", "melt, quench and vibrations of the glass with PET-MAD, 6 runs (102 atoms): 1,969 to 2,621 s each on 4 vCPUs (AMD EPYC).", "r²SCAN relaxation of the glass in the DFT code, 6 runs (102 atoms): 174 to 953 s each on 16 vCPUs (AMD EPYC, Intel Xeon).", "levels of the glass in the DFT code, once with HSE06 and twice with dielectric-dependent PBE0, 6 runs (102 atoms): 341 to 704 s each on 16 vCPUs (AMD EPYC, Intel Xeon).", "melt and quench of the insulator on the channel with PET-MAD, 10 runs (288 atoms): 689 to 1,713 s each on 16 vCPUs (AMD EPYC, Intel Xeon).", "r²SCAN relaxation of the stack in the DFT code, 10 runs (378 atoms): 384 to 1,219 s each on 16 vCPUs (AMD EPYC, Intel Xeon)."]}